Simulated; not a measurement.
{"formula": "PbICl", "space_group": "Pnma", "property": "phonon spectrum", "method": {"name": "harmonic phonons by finite displacements in r²SCAN+rVV10", "program": "The DFT code for the forces and phonopy 4.13 for the interpolation, with our own scripts for the force constants and sums", "known_error": "In our tests of r²SCAN on insulators without moments, the highest optical frequency at Γ, without any longitudinal shift, was typically 1.3% from the measured one (91 crystals) and the entropy at 298 K 1.2% (62), with nine in ten within about 6 and 4%, but one soft polar mode was 30% too low."}, "notes": ["The force constants are from frozen waves at 9 distinct wavevectors, on a superlattice that is at least 18 Å across.", "The LO–TO splitting is from Born charges and ε∞ found by perturbation theory with r²SCAN.", "The optical frequencies at Γ are without the shift of the longitudinal modes.", "The sums over the modes are given whether or not the crystal survives to each temperature, and leave out anharmonicity and thermal expansion.", "An instability between the calculated wavevectors could be missed, as could a weak one to a uniform strain.", "The Debye temperature is that of a Debye spectrum with the same mean frequency, and can lie far from the usual one, which rests on the sound waves.", "The dispersion's lines are in the reciprocal axes of the conventional cell, and run from Γ up to the wave that doubles the primitive cell. A point with * is interpolated, which is least sure for the lowest branches, and can make a real mode imaginary. At ζ = 0 the longitudinal modes have their shift for that direction.", "Wavevectors q are in the reciprocal axes of the conventional cell.", "The vibrations are calculated without spin–orbit coupling, which can shift them with such heavy atoms.", "The remaining notes are on the crystal's structure and ground state.", "Without spin–orbit coupling, the gap in r²SCAN+rVV10 of a halide of Tl or Pb is typically about 10% too narrow.", "With spin–orbit coupling a gap in r²SCAN+rVV10 is usually too narrow, so it needn't be nearer the real one than the gap without."], "caution": "The crystal's structure or ground state is in some doubt; see the notes after the results.", "values": {"has_imaginary_modes": false, "highest_frequency_cm-1": 205, "optical_frequencies_at_gamma_cm-1": [14, 18, 30, 31, 32, 36, 43, 52, 56, 57, 62, 62, 68, 70, 70, 71, 73, 81, 84, 85, 98, 138, 141, 143, 144, 149, 160, 167, 175, 177, 179, 183, 187], "highest_longitudinal_frequency_at_gamma_cm-1": 205, "frequencies_at_zone_boundary_cm-1": {"q = (0, 0, 1/2)": [18, 18, 18, 18, 29, 29, 41, 41, 49, 49, 52, 52, 54, 54, 67, 67, 72, 72, 76, 76, 77, 77, 99, 99, 141, 141, 143, 143, 159, 159, 176, 176, 181, 181, 190, 190], "q = (1/2, 0, 0)": [20, 20, 22, 22, 26, 26, 26, 26, 51, 51, 55, 55, 57, 57, 66, 66, 76, 76, 79, 79, 82, 82, 93, 93, 141, 141, 146, 146, 158, 158, 176, 176, 181, 181, 190, 190], "q = (0, 1/2, 1/2)": [21, 21, 27, 27, 29, 29, 45, 45, 55, 55, 63, 63, 65, 65, 67, 67, 69, 69, 79, 79, 82, 82, 86, 86, 132, 132, 144, 144, 151, 151, 154, 154, 182, 182, 192, 192], "q = (1/2, 0, 1/2)": [22, 22, 23, 23, 26, 26, 32, 32, 52, 52, 57, 57, 62, 62, 65, 65, 71, 71, 72, 72, 85, 85, 89, 89, 142, 142, 143, 143, 157, 157, 176, 176, 184, 184, 191, 191], "q = (0, 1/2, 0)": [23, 23, 26, 26, 30, 30, 39, 39, 60, 60, 62, 62, 64, 64, 67, 67, 70, 70, 78, 78, 79, 79, 86, 86, 130, 130, 145, 145, 152, 152, 154, 154, 183, 183, 190, 190], "q = (1/2, 1/2, 1/2)": [23, 23, 23, 23, 37, 37, 37, 37, 61, 61, 61, 61, 65, 65, 65, 65, 74, 74, 74, 74, 81, 81, 81, 81, 136, 136, 136, 136, 154, 154, 154, 154, 187, 187, 187, 187], "q = (1/2, 1/2, 0)": [28, 28, 28, 28, 36, 36, 36, 36, 59, 59, 59, 59, 66, 66, 66, 66, 74, 74, 74, 74, 80, 80, 80, 80, 136, 136, 136, 136, 153, 153, 153, 153, 187, 187, 187, 187]}, "dispersion_cm-1": {"(ζ, 0, 0)": {"ζ = 0": [0, 0, 0, 14, 18, 29, 31, 32, 36, 50, 56, 57, 62, 63, 68, 69, 70, 70, 73, 81, 84, 85, 97, 98, 138, 143, 144, 149, 160, 160, 167, 175, 177, 179, 183, 205], "ζ = 1/4*": [14, 14, 15, 20, 27, 31, 31, 33, 38, 40, 51, 60, 62, 63, 65, 69, 74, 74, 74, 79, 82, 84, 95, 96, 139, 143, 144, 148, 158, 158, 173, 175, 177, 181, 185, 199], "ζ = 1/2": [20, 20, 22, 22, 26, 26, 26, 26, 51, 51, 55, 55, 57, 57, 66, 66, 76, 76, 79, 79, 82, 82, 93, 93, 141, 141, 146, 146, 158, 158, 176, 176, 181, 181, 190, 190]}, "(0, ζ, 0)": {"ζ = 0": [0, 0, 0, 14, 18, 29, 31, 36, 43, 52, 56, 57, 62, 63, 68, 69, 70, 71, 73, 81, 84, 85, 98, 100, 138, 141, 143, 149, 160, 167, 175, 177, 179, 183, 184, 187], "ζ = 1/4*": [22, 22, 23, 26, 33, 44, 45, 46, 51, 53, 53, 58, 60, 65, 66, 67, 67, 68, 75, 75, 76, 82, 86, 96, 134, 136, 140, 149, 158, 158, 165, 165, 185, 185, 185, 186], "ζ = 1/2": [23, 23, 26, 26, 30, 30, 39, 39, 60, 60, 62, 62, 64, 64, 67, 67, 70, 70, 78, 78, 79, 79, 86, 86, 130, 130, 145, 145, 152, 152, 154, 154, 183, 183, 190, 190]}, "(0, 0, ζ)": {"ζ = 0": [0, 0, 0, 14, 18, 29, 31, 32, 43, 47, 52, 56, 62, 63, 68, 69, 70, 71, 73, 81, 84, 85, 97, 98, 138, 141, 144, 149, 154, 160, 175, 177, 179, 183, 187, 193], "ζ = 1/4*": [11, 14, 17, 18, 24, 29, 29, 40, 44, 46, 52, 58, 59, 62, 65, 68, 70, 71, 73, 80, 81, 82, 98, 99, 139, 141, 143, 146, 157, 160, 176, 177, 180, 182, 188, 192], "ζ = 1/2": [18, 18, 18, 18, 29, 29, 41, 41, 49, 49, 52, 52, 54, 54, 67, 67, 72, 72, 76, 76, 77, 77, 99, 99, 141, 141, 143, 143, 159, 159, 176, 176, 181, 181, 190, 190]}}, "density_of_states": {"bin_width_cm-1": 20, "percent_of_modes": [2, 17, 13, 26, 8, 0, 5, 13, 4, 11, 0]}, "mean_frequency_cm-1": 91, "mean_frequency_by_element_cm-1": {"Pb": 47, "I": 72, "Cl": 155}, "debye_temperature_of_the_mean_frequency_K": 175, "widest_gap_cm-1": 30, "branch_groups": [{"branches": 24, "range_cm-1": [0, 100], "kinetic_energy_percent": {"Pb": 49, "I": 48}}, {"branches": 12, "range_cm-1": [130, 205], "kinetic_energy_percent": {"Cl": 93}}], "zero_point_energy_meV_per_atom": 17.0, "vibrational_free_energy_meV_per_atom": {"50 K": 14, "100 K": 4, "200 K": -31, "298 K": -78, "600 K": -266, "1000 K": -577}, "vibrational_entropy_J_per_K_mol_atoms": {"50 K": 12.7, "100 K": 25.3, "200 K": 41.0, "298 K": 50.7, "600 K": 67.9, "1000 K": 80.6}, "isochoric_heat_capacity_J_per_K_mol_atoms": {"50 K": 15.0, "100 K": 21.0, "200 K": 23.8, "298 K": 24.4, "600 K": 24.8, "1000 K": 24.9}, "isochoric_specific_heat_at_298_K_J_per_g_K": 0.198, "mean_on_site_force_constant_N_per_m": {"Pb": 36, "I": 43, "Cl": 53}, "rms_displacement_along_one_axis_at_298_K_Å": {"Pb": 0.187, "I": 0.127, "Cl": 0.128}, "rms_displacement_along_one_axis_at_0_K_Å": {"Pb": 0.048, "I": 0.045, "Cl": 0.059}, "rms_displacement_by_axis_at_298_K_Å": {"Pb": {"a": 0.184, "b": 0.176, "c": 0.199}, "I": {"a": 0.131, "b": 0.128, "c": 0.123}, "Cl": {"a": 0.126, "b": 0.129, "c": 0.131}}}, "structure": {"cell": {"a": 8.177, "b": 4.59, "c": 9.634}, "sites": [["Pb", "4c", 0.2069, 0.25, 0.1237], ["I", "4c", 0.4689, 0.25, 0.8304], ["Cl", "4c", 0.3598, 0.25, 0.4405]], "relaxed_in": "r²SCAN+rVV10", "starting_structure": "a calculated one from the Materials Project"}, "ground_state": {"method": "r²SCAN+rVV10", "program": "dft", "energy_above_hull_meV_per_atom": 0, "magnetic_order": "none"}, "notes_on_the_results": {"notes": ["The zone's boundary is listed only where a wave doubles the cell. The softest mode there has 97% of its kinetic energy on Pb, and moves the atoms mostly along b. Pb moves furthest.", "The remaining notes are on the crystal's structure and ground state.", "Learned potentials relaxed some other structures of this formula and put them higher, and DFT didn't calculate them, so one may still be lower."]}, "run_times": {"this_property": ["r²SCAN+rVV10 single point (12 atoms, 64 k-points): 45 s on 4 vCPUs (Intel Xeon).", "r²SCAN+rVV10 single point, 68 runs: from 9 s (12 atoms, 64 k-points) to 98 s (48 atoms, 16 k-points) on 16 vCPUs (Intel Xeon), summing to 45 min.", "r²SCAN DFPT permittivity and Born charges with their ground state (12 atoms, 45 k-points, further k-points of its own for the field's response): 21 s on 16 vCPUs (AMD EPYC).", "phonopy, phonon spectrum and thermal properties from given force constants (12 atoms): 2 s on 4 vCPUs (AMD EPYC).", "phonopy, phonon density of states from given force constants (12 atoms): 1 s on 4 vCPUs (AMD EPYC).", "phonopy, phonon dispersion from given force constants (12 atoms): 1 s on 4 vCPUs (AMD EPYC).", "Together these used 12 vCPU-hours."]}}